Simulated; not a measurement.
{"formula": "BaC2O4", "space_group": "P-1", "property": "refractive index and optical absorption", "method": {"name": "r²SCAN by independent particles, moved to HSE06's gap, without excitons, local fields, phonons or spin–orbit coupling", "program": "dft", "known_error": "In our tests on 54 crystals with direct gaps over 1.2 eV, it missed the refractive index measured below the gap by 3% on average, while Abbe numbers were about a quarter too high, and absorption near the edge was often only half the measured."}, "notes": ["Local fields, which are strong in a molecule or a molecular ion, would lower the index most along its bonds, and can halve the birefringence, though they hardly changed a carbonate's.", "Coordinates of k are in the reciprocal axes of the conventional cell.", "The remaining notes are on the crystal's structure and ground state.", "The gap in r²SCAN is typically 20 to 30% too narrow, by our tests."], "values": {"refractive_index_at_long_wavelengths": 1.65, "electronic_permittivity": 2.73, "refractive_index_at_589_nm": 1.67, "refractive_index_at_589_nm_by_polarisation": {"at 45° from c": 1.51, "at 40° from a": 1.67, "at 39° from b": 1.82}, "birefringence_at_long_wavelengths": 0.297, "birefringence_at_589_nm": 0.316, "abbe_number": 52, "onset_of_direct_absorption_at_1_per_μm_eV": 5.28, "onset_above_band_gap_eV": 0.4, "onset_of_direct_absorption_at_10_per_μm_eV": 6.42, "direct_absorption_at_589_nm_per_μm": 0, "efficiency_of_an_ideal_solar_cell_0.5_μm_thick_by_direct_absorption_percent": 0.0}, "structure": {"cell": {"a": 4.551, "b": 5.12, "c": 8.813, "alpha": 79.38, "beta": 87.11, "gamma": 84.91}, "sites": [["Ba", "2i", 0.1458, 0.5073, 0.2532], ["C", "2i", 0.3659, 0.9994, 0.5601], ["C", "2i", 0.3703, 0.1009, 0.0174], ["O", "2i", 0.2025, 0.2124, 0.552], ["O", "2i", 0.2084, 0.0333, 0.1349], ["O", "2i", 0.3376, 0.7867, 0.6538], ["O", "2i", 0.3426, 0.3215, 0.9267]], "relaxed_in": "r²SCAN", "starting_structure": "a calculated one from the Materials Project"}, "ground_state": {"method": "r²SCAN", "program": "dft", "energy_above_hull_meV_per_atom": 77, "magnetic_order": "none"}, "notes_on_the_results": {"notes": ["Every transition is moved up by 1.33 eV, which makes the least direct gap 5.05 eV, as in HSE06. The band gap in HSE06 is 4.88 eV, and without phonons nothing is absorbed between the two.", "The transition across r²SCAN's least direct gap, at the zone-boundary point k = (0, 0.5, 0), is weak: its Kane energy 2|p|²/m is 0.03 eV, as a mean over polarisations. The first transition at that point whose mean Kane energy is 1 eV or more lies 1.47 eV higher.", "Some polarisation reaches 1 per μm at 5.19 eV, and at 5.31 eV all of them do, a spread of 0.12 eV. The first polarisation lies at 30° from c and the last at 47° from b, 85° apart.", "Up to 12 eV, the mean ε₂, smoothed by 0.1 eV, has peaks of 2.8 at 7.0 eV and 3.9 at 9.5 eV.", "The onsets share the error of HSE06's gap. In our tests on crystals other than halides to which it gave 4 to 6 eV, HSE06 missed 14 measured band gaps by 0.4 eV on average, nearly always too narrow, and 28 edges of absorption by as much, either way.", "The remaining notes are on the crystal's structure and ground state.", "The crystal's relaxation began in space group P-1 with 28 atoms in the primitive cell, and ended within 0.03 Å of a smaller cell in that group."]}, "run_times": {"this_property": ["HSE06 single point with band energies (14 atoms, 32 k-points, bands at 6 k-points): 8 s on 16 vCPUs (AMD EPYC).", "r²SCAN single point with independent-particle optics (14 atoms, 90 k-points, 45-point k-mesh for the optics, 96 bands, k·p interpolation between the k-points): 72 s on 4 vCPUs (Intel Xeon).", "r²SCAN single point with independent-particle optics (14 atoms, 90 k-points, 1 k-point for the optics, 35 empty bands): 37 s on 4 vCPUs (Intel Xeon).", "Together these used 9.4 vCPU-minutes."]}}